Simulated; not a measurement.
{"formula": "V3Mn4Al", "space_group": "Pmmm", "property": "magnetic moments under pressure", "method": {"name": "r²SCAN, from cells of slightly less and more volume with the shape and atoms relaxed, at 0 K", "program": "dft", "known_error": "In our tests of r²SCAN on three strongly magnetic metals, the net moment's fall with pressure was within 12% of the measured one in two of them, but three times too small in YFe₂, and in 29 crystals whose d ln m/d ln V was 1 or more, another meta-GGA found no magnetic order in half, and typically differed by a factor of two in the rest."}, "notes": ["r²SCAN can give V, Cr or Mn moments that are too large, or that the real metal lacks, and may then make it far too soft. In one test, on ten metals in which a third or more of the atoms were of those elements and had at least 1 μB, three bulk moduli were 24 to 43% below the measured ones, and the rest within 18%.", "The remaining notes are on the crystal's structure and ground state.", "r²SCAN can give a metal moments that are too large, or that the real one lacks, and can choose the wrong order.", "r²SCAN's large moments on V made several metals' volumes over 5% too large in our tests."], "structure": {"cell": {"a": 3.02, "b": 4.239, "c": 8.474}, "sites": [["V", "1a", 0, 0, 0], ["V", "2r", 0, 0.5, 0.2563], ["Mn", "1f", 0.5, 0.5, 0], ["Mn", "1h", 0.5, 0.5, 0.5], ["Mn", "2s", 0.5, 0, 0.2456], ["Al", "1c", 0, 0, 0.5]], "relaxed_in": "r²SCAN", "starting_structure": "a calculated one from the Alexandria database"}, "values": {"log_moment_slope_with_log_volume": 1.38, "hydrostatic_bulk_modulus_GPa": 98.7}, "ground_state": {"method": "r²SCAN", "program": "dft", "energy_above_hull_meV_per_atom": 8, "magnetic_order": "ferrimagnetic"}, "notes_on_the_results": {"notes": ["With 2% less and more volume (steps of 0.02 in ln V), and the shape and atoms relaxed, in the same magnetic order, the pressure changes by +2.04 and −1.91 GPa, which is a bulk modulus of 98.7 GPa. Each 1% of volume changes a by 0.31%, b by 0.35% and c by 0.34%.", "The integral of the spin density's size, which is 2.51 μB per atom, changes by −2.85% when squeezed and by +2.67% when stretched, so d ln m/d ln V is 1.38. The net moment changes by −0.040 and +0.039 μB per formula unit."]}, "run_times": {"this_property": ["r²SCAN relaxation in a fixed cell, 8 runs (8 atoms, 800 k-points, spin-polarised): from 7 s (1 step) to 50 s (3 steps) on 16 vCPUs, summing to 2.8 min."]}}